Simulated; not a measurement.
{"material": "amorphous SiO₂/largely crystalline HfO₂ with an oxide layer of 75% Ti and 25% W", "family": "dipole layers between amorphous silica and largely crystalline hafnia", "design": {"dopant": "W", "codopant": "Ti", "share": 75}, "added_cations_1e14_per_cm2": {"Ti": 5.44, "W": 1.81}, "method": "Learned potentials made this structure. NEP89 quenched the two films, and PET-MAD relaxed them, and then, with every mass set to 25 u, melted the middle of the stack at 5000 K, held it at 3200 K for 4.5 ps, cooled it to 1400 K in 9 ps and then to 100 K, and relaxed it. r²SCAN at 500 eV (PAW, Γ point, dipole correction) then relaxed it for up to 12 steps, towards 0.12 eV/Å. Atoms tagged 0 stayed where the potentials put them, and those tagged 2 moved as one body. The undoped stacks' and crystalline oxides' values were calculated beforehand in the DFT code, with the same PAW files. A threshold shift is the vacuum step of a blank, which is the same stack with a layer of HfO₂, less this stack's.", "check_against_measurements": "This method missed its check: for six elements, differences between mean shifts were 0.32 V off, where 0.25 was allowed and predicting no change gives 0.44. That supports a large change's direction, and not its size. The other quantities are unchecked. Measured with Ti alone, in other stacks: about +0.25 V for 1 nm of its oxide (Maeng et al., Applied Physics Letters 96, 082905, 2010). No measured shift was compared for W.", "limits": "There is no silicon channel, gate metal or fixed charge, and the layer was put at the interface by hand. The potentials have no explicit long-range electrostatics. PET-MAD's energies favour large dipoles more than r²SCAN's do, so it probably exaggerates differences between layers. The slab's free faces can set its gap. The melt's height is fixed by an assumed volume for each oxide, which the added thickness mostly repeats.", "note": "This is one small glass. Its step scatters from glass to glass by 0.6 to 1.2 V, depending on the layer, so only the mean of many is a prediction. A state's shares are as the DFT code divides it among the atoms, and another division would give other shares.", "zero_of_the_shifts": "The blank only adds HfO₂ to HfO₂, which should shift nothing, yet its vacuum step lies 0.26 ± 0.05 V from that of the stack with no layer, for an unknown cause. So the zero of these shifts is unsure by about that much, and those from the blank were mostly more negative than the measured ones. This layer's mean shift is negative from the blank and positive from the stack with no layer, so the calculation doesn't show which way it moves a threshold.", "threshold_shift_of_all_cells_V": {"mean": -0.244, "standard_error": 0.078, "cells": 125, "mean_from_the_stack_with_no_layer": 0.011}, "r2SCAN": {"vacuum_step_hafnia_less_silica_eV": -2.985, "slab_gap_eV": 1.69, "highest_filled_state_shares": {"Si": 0.05, "O": 0.95, "Hf": 0.0, "Ti": 0.0, "W": 0.0}, "lowest_empty_state_shares": {"Si": 0.0, "O": 0.18, "Hf": 0.02, "Ti": 0.77, "W": 0.03}, "threshold_shift_V": 0.843, "largest_force_left_eV_per_angstrom": 0.116, "dopants": {"Ti": {"effective_coordination_number": 4.23, "oxygen_bond_angstrom": 1.866, "share_of_its_oxygens_on_Si": 0.43, "share_of_its_oxygens_on_Hf": 0.33}, "W": {"effective_coordination_number": 3.99, "oxygen_bond_angstrom": 1.79, "share_of_its_oxygens_on_Si": 0.25, "share_of_its_oxygens_on_Hf": 0.25}}, "Si_O_Si_bridges": 43, "oxygens_on_one_Si": 11, "O_O_bonds": 0}, "structure_from_the_learned_potentials": {"cell_angstrom": [10.5, 10.5, 29.0], "elements": "Si Si O O O Si O Si Si O O Si O O Si O O O O O O Si O O Si Si Si Si O O O Si O O O O Si O Si O O O O O Si O O O Si O O Si O Si O O Si O O O Si O Si O O O O O Si O Si O Hf O Hf O O O O O O O O O Hf Hf Hf Hf O O O O O O O Hf Hf Hf O O O O O Hf Hf O O O O Hf O Hf O O O Hf O Hf Hf O Hf O O Hf O O O O Hf Hf Hf O Hf O O O O O Hf O Hf O O O O O O O Ti O Ti O O O O O O W Ti O O O O Ti Ti O W O O Ti", "tags": "11010011101110000100101101000010011000100000001101111100010111110011101111111111112121212122211211222122222122221212212212121221212111212111122211111111111111111111111111", "positions_angstrom": [[6.237, 7.903, 12.299], [5.742, 7.535, 9.329], [6.332, 1.3, 5.02], [2.361, 1.81, 10.113], [5.314, 8.679, 8.228], [4.929, 1.329, 5.874], [3.718, 0.543, 12.212], [8.306, 2.913, 10.029], [0.476, 10.344, 11.326], [9.841, 3.925, 6.747], [8.012, 1.388, 9.455], [8.567, 9.431, 12.652], [9.705, 3.033, 10.756], [1.359, 10.039, 5.267], [8.41, 9.022, 7.214], [3.289, 8.158, 5.447], [5.456, 6.79, 6.244], [9.478, 6.262, 15.245], [3.045, 9.826, 7.46], [9.927, 9.384, 6.785], [4.535, 6.586, 9.804], [8.284, 3.799, 7.209], [10.181, 9.458, 12.478], [7.803, 8.008, 12.782], [10.483, 0.13, 5.912], [9.745, 5.663, 13.729], [7.74, 1.018, 5.795], [6.879, 6.454, 6.938], [4.402, 2.863, 5.954], [0.426, 1.409, 6.782], [0.601, 1.373, 11.743], [3.821, 6.833, 6.226], [3.861, 0.31, 5.184], [4.11, 4.268, 11.718], [8.482, 2.67, 13.543], [8.003, 7.577, 6.609], [0.567, 2.962, 7.174], [3.082, 6.84, 7.705], [0.825, 2.596, 10.49], [7.867, 2.301, 6.781], [8.279, 9.181, 8.806], [9.19, 0.723, 5.041], [6.716, 6.516, 8.557], [3.444, 5.372, 5.6], [4.472, 10.071, 8.233], [1.948, 3.514, 6.599], [6.246, 4.013, 13.521], [4.223, 10.463, 9.765], [2.856, 9.693, 5.83], [0.212, 6.788, 13.06], [7.258, 3.34, 11.217], [3.468, 5.81, 8.883], [6.284, 8.148, 10.704], [7.636, 3.793, 12.714], [8.104, 3.951, 8.801], [0.556, 2.949, 8.792], [3.469, 4.04, 6.549], [5.41, 9.117, 13.005], [7.447, 10.14, 6.576], [9.373, 9.397, 16.472], [4.03, 9.898, 13.3], [1.937, 9.758, 10.944], [2.603, 4.82, 11.434], [1.426, 3.773, 11.518], [3.98, 4.497, 8.055], [5.157, 0.792, 7.408], [2.338, 5.494, 9.977], [7.952, 10.188, 11.365], [3.026, 0.487, 10.723], [7.414, 4.981, 6.513], [8.538, 10.413, 9.851], [10.141, 10.313, 9.941], [7.566, 6.453, 19.812], [0.438, 0.212, 18.106], [7.675, 1.271, 19.871], [7.518, 5.104, 18.277], [9.408, 0.074, 20.116], [4.344, 5.758, 15.126], [9.354, 7.843, 20.314], [9.348, 2.614, 20.291], [2.598, 1.827, 16.54], [2.088, 9.586, 16.442], [2.355, 9.539, 23.971], [5.677, 7.84, 20.034], [2.353, 2.855, 22.446], [2.496, 3.69, 18.524], [5.853, 8.104, 22.451], [9.374, 9.158, 18.668], [4.104, 6.701, 21.965], [5.405, 2.61, 16.318], [9.355, 9.535, 23.976], [7.603, 9.223, 22.158], [2.353, 1.479, 23.918], [9.33, 5.324, 20.113], [4.325, 0.362, 14.651], [4.106, 0.19, 23.543], [2.4, 9.067, 18.457], [9.242, 3.923, 18.583], [2.354, 6.729, 23.921], [0.604, 9.222, 22.155], [0.606, 6.702, 21.964], [4.166, 2.538, 18.558], [0.603, 3.972, 22.153], [5.854, 2.856, 22.446], [7.605, 0.188, 23.544], [2.351, 4.288, 23.972], [7.602, 6.703, 21.965], [2.243, 5.295, 19.724], [4.102, 1.452, 21.962], [7.604, 5.439, 23.544], [0.606, 1.451, 21.96], [9.354, 2.855, 22.445], [5.93, 2.586, 20.329], [5.855, 4.284, 23.975], [5.985, 0.06, 20.03], [4.103, 5.439, 23.546], [7.605, 1.451, 21.961], [6.051, 9.252, 18.474], [0.604, 5.438, 23.543], [9.354, 6.726, 23.918], [0.612, 1.347, 19.882], [4.104, 3.973, 22.157], [2.443, 7.809, 20.253], [9.354, 8.105, 22.45], [2.291, 0.054, 19.9], [4.107, 9.225, 22.154], [9.354, 1.475, 23.914], [0.088, 4.305, 14.266], [2.355, 8.105, 22.448], [4.123, 1.063, 19.896], [0.605, 0.19, 23.542], [2.838, 8.819, 13.578], [4.061, 6.449, 19.747], [4.207, 10.106, 18.327], [5.853, 9.533, 23.98], [3.638, 7.455, 17.9], [9.354, 4.286, 23.973], [2.368, 2.54, 20.336], [5.905, 3.804, 18.656], [0.007, 5.605, 17.965], [0.525, 6.538, 19.822], [5.855, 1.473, 23.913], [7.604, 3.973, 22.156], [5.851, 6.724, 23.921], [7.691, 7.926, 18.408], [1.76, 6.69, 15.445], [0.599, 8.065, 18.451], [8.136, 10.139, 14.08], [3.331, 6.002, 16.491], [7.733, 10.473, 18.183], [1.158, 0.541, 16.44], [8.513, 5.184, 12.818], [6.354, 9.576, 16.329], [7.608, 2.638, 18.395], [5.77, 5.287, 20.078], [2.091, 4.579, 16.69], [8.194, 1.547, 15.959], [4.047, 2.012, 15.416], [9.642, 2.704, 14.904], [5.583, 6.507, 12.724], [3.682, 3.231, 14.245], [4.244, 5.032, 18.034], [2.686, 5.924, 12.715], [1.87, 7.23, 13.683], [4.76, 4.988, 13.283], [0.249, 1.275, 15.027], [7.946, 10.305, 15.893], [9.63, 3.74, 16.496], [0.634, 2.864, 18.486], [0.237, 5.303, 16.183]]}, "structure_after_r2SCAN": {"cell_angstrom": [10.5, 10.5, 29.0], "elements": "Si Si O O O Si O Si Si O O Si O O Si O O O O O O Si O O Si Si Si Si O O O Si O O O O Si O Si O O O O O Si O O O Si O O Si O Si O O Si O O O Si O Si O O O O O Si O Si O Hf O Hf O O O O O O O O O Hf Hf Hf Hf O O O O O O O Hf Hf Hf O O O O O Hf Hf O O O O Hf O Hf O O O Hf O Hf Hf O Hf O O Hf O O O O Hf Hf Hf O Hf O O O O O Hf O Hf O O O O O O O Ti O Ti O O O O O O W Ti O O O O Ti Ti O W O O Ti", "tags": "11010011101110000100101101000010011000100000001101111100010111110011101111111111112121212122211211222122222122221212212212121221212111212111122211111111111111111111111111", "positions_angstrom": [[6.258, 7.858, 12.262], [5.731, 7.53, 9.315], [6.332, 1.3, 5.02], [2.356, 1.81, 10.129], [5.314, 8.679, 8.228], [4.929, 1.329, 5.874], [3.729, 0.503, 12.197], [8.286, 2.889, 10.003], [0.483, 10.33, 11.292], [9.841, 3.925, 6.747], [7.988, 1.375, 9.425], [8.592, 9.373, 12.584], [9.677, 2.981, 10.754], [1.359, 10.039, 5.267], [8.41, 9.022, 7.214], [3.289, 8.158, 5.447], [5.456, 6.79, 6.244], [9.511, 6.195, 15.144], [3.045, 9.826, 7.46], [9.927, 9.384, 6.785], [4.524, 6.588, 9.804], [8.284, 3.799, 7.209], [10.204, 9.392, 12.421], [7.83, 7.951, 12.731], [10.483, 0.13, 5.912], [9.765, 5.588, 13.628], [7.74, 1.018, 5.795], [6.879, 6.454, 6.938], [4.402, 2.863, 5.954], [0.426, 1.409, 6.782], [0.597, 1.348, 11.751], [3.821, 6.833, 6.226], [3.861, 0.31, 5.184], [4.11, 4.22, 11.639], [8.461, 2.599, 13.483], [8.003, 7.577, 6.609], [0.567, 2.962, 7.174], [3.082, 6.84, 7.705], [0.807, 2.577, 10.478], [7.867, 2.301, 6.781], [8.279, 9.181, 8.806], [9.19, 0.723, 5.041], [6.716, 6.516, 8.557], [3.444, 5.372, 5.6], [4.472, 10.071, 8.233], [1.948, 3.514, 6.599], [6.237, 3.948, 13.508], [4.236, 10.473, 9.761], [2.856, 9.693, 5.83], [0.236, 6.702, 12.95], [7.219, 3.302, 11.18], [3.467, 5.809, 8.873], [6.286, 8.145, 10.683], [7.611, 3.736, 12.672], [8.104, 3.951, 8.801], [0.556, 2.949, 8.792], [3.469, 4.04, 6.549], [5.428, 9.054, 13.001], [7.447, 10.14, 6.576], [9.382, 9.31, 16.371], [4.051, 9.845, 13.261], [1.944, 9.749, 10.907], [2.598, 4.777, 11.383], [1.397, 3.765, 11.509], [3.98, 4.497, 8.055], [5.157, 0.792, 7.408], [2.324, 5.484, 9.953], [7.965, 10.17, 11.339], [3.032, 0.48, 10.706], [7.414, 4.981, 6.513], [8.54, 10.416, 9.824], [10.145, 10.344, 9.913], [7.564, 6.35, 19.682], [0.484, 0.106, 17.996], [7.679, 1.169, 19.744], [7.519, 5.013, 18.153], [9.42, -0.028, 19.993], [4.364, 5.71, 15.048], [9.356, 7.739, 20.188], [9.352, 2.51, 20.172], [2.584, 1.757, 16.447], [2.106, 9.494, 16.319], [2.358, 9.425, 23.847], [5.682, 7.738, 19.919], [2.356, 2.741, 22.321], [2.494, 3.596, 18.402], [5.856, 7.99, 22.327], [9.38, 9.055, 18.542], [4.106, 6.587, 21.841], [5.396, 2.587, 16.236], [9.358, 9.421, 23.852], [7.606, 9.109, 22.034], [2.356, 1.365, 23.794], [9.329, 5.221, 19.999], [4.343, 0.316, 14.612], [4.108, 0.076, 23.418], [2.399, 8.989, 18.338], [9.242, 3.827, 18.464], [2.357, 6.615, 23.796], [0.607, 9.108, 22.031], [0.609, 6.588, 21.84], [4.162, 2.443, 18.454], [0.606, 3.858, 22.028], [5.856, 2.742, 22.321], [7.608, 0.074, 23.42], [2.354, 4.174, 23.848], [7.605, 6.589, 21.84], [2.244, 5.199, 19.612], [4.105, 1.338, 21.837], [7.607, 5.325, 23.42], [0.609, 1.337, 21.836], [9.357, 2.741, 22.321], [5.932, 2.485, 20.206], [5.858, 4.17, 23.85], [5.993, -0.039, 19.912], [4.106, 5.325, 23.422], [7.608, 1.337, 21.837], [6.049, 9.159, 18.353], [0.607, 5.324, 23.419], [9.357, 6.612, 23.794], [0.616, 1.248, 19.757], [4.107, 3.859, 22.033], [2.452, 7.714, 20.137], [9.357, 7.991, 22.325], [2.295, -0.044, 19.804], [4.11, 9.111, 22.03], [9.357, 1.361, 23.79], [0.098, 4.229, 14.175], [2.358, 7.991, 22.324], [4.127, 0.961, 19.777], [0.608, 0.076, 23.417], [2.856, 8.768, 13.526], [4.06, 6.352, 19.625], [4.206, 10.016, 18.229], [5.856, 9.419, 23.855], [3.64, 7.372, 17.789], [9.357, 4.172, 23.848], [2.369, 2.444, 20.216], [5.902, 3.705, 18.524], [0.024, 5.502, 17.866], [0.526, 6.437, 19.696], [5.858, 1.359, 23.788], [7.607, 3.859, 22.031], [5.854, 6.61, 23.796], [7.692, 7.832, 18.294], [1.77, 6.622, 15.354], [0.608, 7.97, 18.338], [8.156, 10.086, 14.009], [3.325, 5.94, 16.381], [7.742, 10.376, 18.071], [1.167, 0.448, 16.318], [8.499, 5.117, 12.769], [6.344, 9.494, 16.238], [7.609, 2.544, 18.282], [5.77, 5.185, 19.956], [2.096, 4.497, 16.572], [8.231, 1.465, 15.896], [4.042, 1.977, 15.33], [9.656, 2.61, 14.802], [5.615, 6.447, 12.658], [3.666, 3.177, 14.143], [4.232, 4.94, 17.929], [2.718, 5.864, 12.684], [1.876, 7.184, 13.599], [4.766, 4.939, 13.196], [0.261, 1.176, 14.906], [7.948, 10.227, 15.811], [9.64, 3.657, 16.39], [0.631, 2.77, 18.373], [0.252, 5.212, 16.07]]}, "run_times": ["melt and quench of 2 cells with the learned potential PET-MAD, 64 runs (170 atoms): 3,708 to 6,446 s each on 4 vCPUs (AMD EPYC).", "r²SCAN relaxation, 128 runs (170 atoms): 111 to 1,023 s each on 16 vCPUs (AMD EPYC, Intel Xeon).", "HSE06 single point, 4 runs (170 atoms): 633 to 946 s each on 16 vCPUs (AMD EPYC, Intel Xeon)."]}